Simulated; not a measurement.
{"formula": "C6H16N6O10Zn", "space_group": "C2/c", "property": "orbital make-up of the electronic states", "method": {"name": "r²SCAN+rVV10, with Löwdin's projections of the states", "program": "our DFT code", "known_error": "In our tests on 61 crystals, our DFT code and VASP agreed within 0.05 eV on a centre and 1 point on a share nine times in ten, but another choice of orbitals often changes a share by 10 to 60% of itself, and typically moves a centre by 0.1 eV, or by 0.3 for an early metal's d and 0.7 for a metal's p."}, "notes": ["Our DFT code projects the states on free atoms' orbitals, made orthogonal by Löwdin's method, and our own script averages over energy, so counts and shares are approximate.", "A shell's centre is the mean energy of the middle 80% of its filled states, over all its element's atoms, and its marks are the means around their 10% and 90% points. Its count includes its share of the bonds, so a formally empty shell has one too.", "In our tests against measurement (in arXiv:1505.05245 and arXiv:2007.11150), r²SCAN put the d states of Zn and Cd 1.6 to 3.2 eV too high.", "Energies are from the valence-band top, and states are counted down to −12 eV, or −17 for Zn 3d. A shell may have gaps between its marks, so its centre is a mean and needn't be a level. Weight in a distant band can pull a mark far out, and the centre too.", "The shares of the highest filled and the lowest empty state are means over any states that are degenerate with them. Those within 0.3 eV can differ, since a flatter band nearby can outweigh that state.", "The rest of the states lies in shells that aren't named, such as most elements' outer s, or in no orbital, as between the atoms. Most metals' empty p shells aren't projected on, so their neighbours' counts and shares take in part of that weight.", "The remaining notes are on the crystal's structure and ground state.", "In a crystal of molecules, the gap in r²SCAN+rVV10 was typically 35 to 45% narrower than by G₀W₀ in our tests."], "caution": "Some of these results are doubtful; see the notes after them.", "structure": {"cell": {"a": 13.465, "b": 10.058, "c": 11.156, "beta": 114.43}, "sites": [["Zn", "4e", 0, 0.1664, 0.25], ["C", "8f", 0.1208, 0.1344, 0.5264], ["C", "8f", 0.1232, 0.3259, 0.8979], ["C", "8f", 0.1257, 0.2853, 0.4979], ["O", "8f", 0.0792, 0.3194, 0.3789], ["O", "8f", 0.0797, 0.0599, 0.4267], ["O", "8f", 0.1332, 0.152, 0.1987], ["O", "8f", 0.1573, 0.0983, 0.6436], ["O", "8f", 0.1744, 0.363, 0.5913], ["N", "8f", 0.1013, 0.3586, 1.0009], ["N", "8f", 0.1313, 0.1993, 0.8695], ["N", "8f", 0.1359, 0.4214, 0.8233], ["H", "8f", 0.1138, 0.2877, 0.071], ["H", "8f", 0.1186, 0.4539, 0.0335], ["H", "8f", 0.1154, 0.1233, 0.919], ["H", "8f", 0.1197, 0.4827, 0.3389], ["H", "8f", 0.1392, 0.0595, 0.1694], ["H", "8f", 0.1417, 0.1753, 0.7867], ["H", "8f", 0.1426, 0.3971, 0.7387], ["H", "8f", 0.2024, 0.1654, 0.2762]], "relaxed_in": "r²SCAN+rVV10", "starting_structure": "a calculated one from the Materials Project"}, "values": {"filled_shells": {"Zn 3d": {"electrons_per_atom": 10.0, "centre_eV": -3.78, "lower_mark_eV": -5.3, "upper_mark_eV": -1.9}, "C 2p": {"electrons_per_atom": 1.8, "centre_eV": -6.14, "lower_mark_eV": -10.2, "upper_mark_eV": -3.3}, "O 2p": {"electrons_per_atom": 4.8, "centre_eV": -3.44, "lower_mark_eV": -7.3, "upper_mark_eV": -0.5}, "N 2p": {"electrons_per_atom": 4.2, "centre_eV": -4.86, "lower_mark_eV": -9.3, "upper_mark_eV": -0.4}, "H 1s": {"electrons_per_atom": 0.5, "centre_eV": -7.29, "lower_mark_eV": -9.8, "upper_mark_eV": -5.3}}, "shares_within_0.3_eV_of_the_valence_band_top_percent": {"O 2p": 57, "N 2p": 31, "Zn 3d": 6, "C 2p": 3, "H 1s": 1, "the rest": 3}, "shares_within_0.3_eV_of_the_conduction_band_bottom_percent": {"O 2p": 47, "C 2p": 46, "H 1s": 1, "N 2p": 1, "the rest": 5}, "shares_of_the_highest_filled_state_percent": {"O 2p": 84, "Zn 3d": 10, "N 2p": 5, "the rest": 1}, "shares_of_the_lowest_empty_state_percent": {"O 2p": 47, "C 2p": 44, "H 1s": 3, "the rest": 6}}, "ground_state": {"method": "r²SCAN+rVV10", "program": "our DFT code", "energy_above_hull_meV_per_atom": 47, "magnetic_order": "none"}, "notes_on_the_results": {"notes": ["What a shell has below the lowest energy that is counted, as in the 2s bands of N, O and F, is left out, so its count can be short. That limit may run through a band here, so the marks and centres of C 2p may depend on it."]}, "run_times": {"this_property": ["Our DFT code, r²SCAN+rVV10 single point with density of states (78 atoms, 48 k-points, 294-point k-mesh for the density of states): 3.3 min on 16 vCPUs (Intel Xeon)."]}}